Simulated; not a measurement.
{"formula": "SnNb3S6", "space_group": "P6_322", "property": "core-level shift in X-ray photoemission", "of": {"line": "Sn 3d", "reference": "white tin, in space group 141"}, "method": {"name": "r²SCAN without spin–orbit coupling, with a core electron lifted to the Fermi level on one atom in a supercell of 60 atoms, and the valence electrons relaxed (ΔSCF). Our own script subtracts the reference crystal's result", "program": "VASP 6.6.1", "known_error": "In our tests on 43 lines of metals it missed the measured shifts by 0.3 eV on average, and Pd's and Pt's in intermetallics were about 0.6 too high."}, "notes": ["A positive shift is a higher binding energy than the reference's. The initial-state part is from the level's depth in the ground state, and the screening part is positive where the hole is screened less well than in the reference. Satellites, vibrations and surfaces are left out.", "The level's depth is from the crystal's own cell, and the screening part from two runs of the supercell with the same settings, with the hole and without. There the hole's atom is a species of its own, and the others may have softer PAW files.", "The reference was calculated at its measured structure."], "values": {"binding_energy_from_the_fermi_level_eV": 485.76, "binding_energy_shift_eV": 0.86, "initial_state_part_eV": 0.26, "screening_part_eV": 0.61, "counted_from": "the Fermi level", "reference_counted_from": "the Fermi level"}, "structure": {"cell": {"a": 5.827, "c": 14.481}, "sites": [["Sn", "2c", "1/3", "2/3", 0.25], ["Nb", "2a", 0, 0, 0], ["Nb", "4f", "1/3", "2/3", 0.5012], ["S", "12i", -0.0003, 0.3325, 0.6072]], "relaxed_in": "r²SCAN", "starting_structure": "a calculated one from the Materials Project"}, "ground_state": {"method": "r²SCAN", "program": "our DFT code", "energy_above_hull_meV_per_atom": 0, "magnetic_order": "none"}, "run_times": {"this_property": ["VASP, r²SCAN ground state with its core levels, 2 runs: 51 s (2 atoms, 4,320 k-points) and 7.9 min (20 atoms, 324 k-points) on 16 vCPUs (AMD EPYC).", "VASP, r²SCAN ΔSCF core-level binding energy from a ground state and a core-hole run, 2 runs (3×3×3 k-mesh): 2.8 min (32 atoms) and 32 min (60 atoms) on 16 vCPUs (AMD EPYC).", "Together these used 12 vCPU-hours.", "Its runs, timed or not, include those on its reference."]}}